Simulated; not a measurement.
{"formula": "Sr2PdAuSb2", "space_group": "P-6m2", "property": "Mössbauer parameters", "of": {"nucleus": "121Sb"}, "method": {"name": "r²SCAN+rVV10", "program": "dft", "known_error": "In our tests its isomer shifts missed 16 measured ones by 0.5 mm/s on average, and its quadrupole couplings missed 83 measured ones of various elements, three of them Sb's, by 10% in the median."}, "notes": ["The parameters are for atoms at rest. Velocities are for the γ ray of 37.13 keV. The coupling is eQVzz, for the ground level's tabulated quadrupole moment Q of −543 mb (Stone, IAEA, INDC(NDS)-0833, 2021). A site's number counts its element's sites in the structure's order.", "The isomer shift is against InSb, from the density at the nucleus by a straight line that is fitted to the measured shifts of 16 sites. In our tests that line put InSb itself at +0.47 mm/s, and not at zero. How well it ranks similar crystals hasn't been tested.", "Spin–orbit coupling is left out, which can move the gradients at and beside Au and Sb. In our tests it moved some heavy elements' by next to nothing, and Bi's in Bi₂Se₃ by over half."], "caution": "Some of these results are doubtful; see the notes after them.", "values": {"sites": {"Sb1": {"isomer_shift_mm_per_s": 1.46, "quadrupole_coupling_mm_per_s": 10.47, "Vzz_1e21_V_per_m2": -23.9, "asymmetry": 0, "Vzz_axis": "along c"}, "Sb2": {"isomer_shift_mm_per_s": 1.71, "quadrupole_coupling_mm_per_s": 7.28, "Vzz_1e21_V_per_m2": -16.6, "asymmetry": 0, "Vzz_axis": "along c"}}, "mean_isomer_shift_mm_per_s": 1.58}, "structure": {"cell": {"a": 4.593, "c": 8.999}, "sites": [["Sr", "2g", 0, 0, 0.2426], ["Pd", "1c", "1/3", "2/3", 0], ["Au", "1f", "2/3", "1/3", 0.5], ["Sb", "1d", "1/3", "2/3", 0.5], ["Sb", "1e", "2/3", "1/3", 0]], "relaxed_in": "r²SCAN+rVV10", "starting_structure": "a calculated one from the Open Quantum Materials Database"}, "ground_state": {"method": "r²SCAN+rVV10", "program": "dft", "energy_above_hull_meV_per_atom": 0, "magnetic_order": "none"}, "notes_on_the_results": {"notes": ["At Sb2, a coarser mesh of k-points changes the quadrupole coupling by 0.40 mm/s.", "By Löwdin's projections, Sb1's valence shell holds 1.54 s and 3.92 p electrons, of which the p orbital along the axis of Vzz holds 1.47 electrons, and the two across it 1.22 each on average; Sb2's valence shell holds 1.46 s and 3.80 p electrons, of which the p orbital along the axis of Vzz holds 1.44 electrons, and the two across it 1.18 each on average. These counts move charge from anions to cations, so they compare only between sites with like neighbours, and to about 0.03 electron. In our tests such counts followed large changes of a gradient, but not always those of about 10%. In a few test crystals an s electron was worth about −19 mm/s of shift, and a p electron +1."]}, "run_times": {"this_property": ["r²SCAN+rVV10 single point with electric field gradients (6 atoms, 2,916 k-points): 14 s on 16 vCPUs (AMD EPYC).", "r²SCAN+rVV10 single point with electric field gradients (6 atoms, 1,372 k-points): 27 s on 4 vCPUs (AMD EPYC).", "r²SCAN+rVV10 single point (6 atoms, 726 k-points): 27 s on 4 vCPUs (AMD EPYC).", "Together these used 7.3 vCPU-minutes."]}}